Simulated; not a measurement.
{"material": "amorphous SiO₂/largely crystalline HfO₂ with an oxide layer of 75% Po and 25% Ta", "family": "dipole layers between amorphous silica and largely crystalline hafnia", "design": {"dopant": "Po", "codopant": "Ta", "share": 25}, "added_cations_1e14_per_cm2": {"Po": 5.44, "Ta": 1.81}, "method": "Learned potentials made this structure. NEP89 quenched the two films, and PET-MAD relaxed them, and then, with every mass set to 25 u, melted the middle of the stack at 5000 K, held it at 3200 K for 4.5 ps, cooled it to 1400 K in 9 ps and then to 100 K, and relaxed it. r²SCAN at 500 eV (PAW, Γ point, dipole correction) then relaxed it for up to 12 steps, towards 0.12 eV/Å. Atoms tagged 0 stayed where the potentials put them, and those tagged 2 moved as one body. The undoped stacks' and crystalline oxides' values were calculated beforehand in the DFT code, with the same PAW files. A threshold shift is the vacuum step of a blank, which is the same stack with a layer of HfO₂, less this stack's.", "check_against_measurements": "This method missed its check: for six elements, differences between mean shifts were 0.32 V off, where 0.25 was allowed and predicting no change gives 0.44. That supports a large change's direction, and not its size. The other quantities are unchecked. No measured shift was compared for Po.", "limits": "There is no silicon channel, gate metal or fixed charge, and the layer was put at the interface by hand. The potentials have no explicit long-range electrostatics. PET-MAD's energies favour large dipoles more than r²SCAN's do, so it probably exaggerates differences between layers. The slab's free faces can set its gap. The melt's height is fixed by an assumed volume for each oxide, which the added thickness mostly repeats.", "note": "This is one small glass. Its step scatters from glass to glass by 0.6 to 1.2 V, depending on the layer, so only the mean of many is a prediction. A state's shares are as the DFT code divides it among the atoms, and another division would give other shares.", "zero_of_the_shifts": "The blank only adds HfO₂ to HfO₂, which should shift nothing, yet its vacuum step lies 0.26 ± 0.05 V from that of the stack with no layer, for an unknown cause. So the zero of these shifts is unsure by about that much, and those from the blank were mostly more negative than the measured ones.", "threshold_shift_of_all_cells_V": {"mean": -0.857, "standard_error": 0.063, "cells": 126, "mean_from_the_stack_with_no_layer": -0.587}, "r2SCAN": {"vacuum_step_hafnia_less_silica_eV": -0.878, "slab_gap_eV": 3.82, "highest_filled_state_shares": {"O": 0.86, "Si": 0.0, "Hf": 0.02, "Po": 0.11, "Ta": 0.01}, "lowest_empty_state_shares": {"O": 0.47, "Si": 0.03, "Hf": 0.02, "Po": 0.41, "Ta": 0.07}, "threshold_shift_V": -0.518, "largest_force_left_eV_per_angstrom": 0.073, "dopants": {"Po": {"effective_coordination_number": 4.14, "oxygen_bond_angstrom": 2.108, "share_of_its_oxygens_on_Si": 0.36, "share_of_its_oxygens_on_Hf": 0.48}, "Ta": {"effective_coordination_number": 4.08, "oxygen_bond_angstrom": 1.867, "share_of_its_oxygens_on_Si": 0.25, "share_of_its_oxygens_on_Hf": 0.25}}, "Si_O_Si_bridges": 42, "oxygens_on_one_Si": 12, "O_O_bonds": 0}, "structure_from_the_learned_potentials": {"cell_angstrom": [10.5, 10.5, 30.0], "elements": "O O Si O Si O O O O O Si Si O O O O O O O Si O O Si O O O O O Si O O O O Si O Si O Si O O Si O O O Si O O O Si O Si Si Si Si Si O O O O O O O O O Si Si Si Si O Si O Si O O O Hf O O O O O O O Hf Hf O O O O O Hf Hf O O O O O O Hf Hf O O Hf O Hf O O Hf Hf O Hf Hf O O Hf O Hf O O Hf O O O O O O Hf O Hf O O Hf O O O Hf O Hf Hf O O Hf Hf O Po O Po Po O Po O O O Ta O O O O O O O O Ta O Po Po O O O", "tags": "1110110010000111110001001100101010111010100110110100000000110000011111112122121211122221112122111121111112211221122212222121222211221112112221121111111111111111111111111", "positions_angstrom": [[0.537, 3.011, 12.239], [10.384, 3.94, 9.656], [2.113, 0.568, 9.623], [2.556, 7.418, 8.865], [10.488, 2.689, 10.737], [2.284, 3.792, 15.388], [2.048, 0.667, 8.038], [3.734, 3.728, 6.104], [7.328, 9.343, 12.742], [0.396, 8.59, 7.82], [4.088, 7.032, 8.514], [5.14, 9.681, 6.985], [4.251, 5.845, 7.427], [1.601, 9.575, 9.98], [4.999, 10.423, 12.064], [6.962, 3.127, 12.612], [0.607, 7.243, 10.315], [0.666, 5.583, 12.172], [7.866, 5.01, 7.715], [4.957, 4.532, 6.788], [5.914, 10.472, 8.187], [8.178, 0.03, 9.513], [1.022, 4.642, 8.678], [4.654, 8.32, 7.724], [6.24, 1.583, 10.497], [6.342, 8.908, 10.327], [7.579, 8.41, 8.016], [7.849, 2.363, 8.454], [2.121, 4.447, 16.871], [9.134, 9.117, 5.943], [9.434, 0.368, 18.898], [1.551, 3.405, 7.766], [7.129, 4.222, 10.117], [1.189, 8.236, 9.168], [5.178, 9.047, 14.916], [9.728, 5.866, 12.886], [5.155, 7.802, 12.299], [7.139, 3.821, 8.534], [3.066, 6.412, 11.748], [9.204, 5.132, 5.572], [1.623, 6.149, 11.01], [6.347, 9.361, 5.91], [3.873, 10.435, 6.312], [2.07, 5.107, 9.823], [5.966, 9.153, 11.89], [7.524, 7.031, 5.829], [5.642, 5.307, 11.965], [1.054, 1.611, 10.198], [2.306, 0.413, 6.454], [3.638, 0.868, 10.058], [7.704, 5.474, 6.166], [7.001, 9.549, 9.01], [0.225, 5.644, 5.96], [2.143, 3.384, 6.224], [7.676, 8.526, 6.39], [5.615, 3.677, 8.005], [6.231, 4.824, 5.76], [2.024, 1.841, 5.721], [4.872, 6.63, 9.852], [8.976, 2.096, 10.851], [0.423, 7.21, 5.504], [0.58, 5.734, 7.553], [1.295, 9.807, 5.788], [1.266, 4.502, 5.395], [0.193, 8.676, 6.228], [4.682, 6.507, 11.454], [7.037, 4.474, 11.712], [7.781, 1.554, 9.891], [8.398, 5.257, 12.159], [6.88, 2.722, 14.186], [4.081, 2.426, 12.088], [4.76, 1.26, 11.179], [9.157, 6.931, 22.77], [0.381, 5.505, 21.011], [7.408, 9.684, 24.544], [5.66, 8.395, 24.164], [5.776, 5.572, 18.89], [2.162, 4.411, 22.58], [0.548, 3.11, 20.215], [3.911, 2.001, 24.603], [3.79, 3.149, 20.457], [0.51, 0.423, 16.772], [3.415, 0.903, 16.497], [9.164, 3.152, 24.168], [0.409, 0.567, 23.07], [5.665, 4.403, 22.584], [0.413, 2.001, 24.597], [3.957, 0.38, 20.856], [2.066, 6.138, 19.123], [7.435, 3.079, 20.734], [9.158, 8.396, 24.162], [9.214, 9.511, 20.447], [3.905, 9.685, 24.538], [7.409, 7.243, 24.591], [5.739, 6.496, 15.882], [7.96, 5.044, 16.731], [3.681, 8.416, 20.244], [1.914, 0.651, 19.105], [7.409, 5.812, 23.064], [7.487, 1.624, 19.178], [7.486, 0.315, 20.82], [9.012, 2.94, 18.812], [5.644, 9.401, 20.431], [7.373, 9.085, 16.405], [2.024, 9.673, 20.482], [3.906, 7.245, 24.59], [3.909, 4.44, 24.536], [2.076, 4.502, 20.398], [0.316, 1.988, 18.427], [0.405, 9.686, 24.535], [3.908, 5.814, 23.064], [9.315, 9.67, 17.04], [7.381, 5.575, 20.939], [7.413, 1.999, 24.605], [3.91, 0.567, 23.076], [0.411, 4.442, 24.532], [7.431, 6.935, 19.402], [5.663, 9.654, 22.586], [2.16, 6.933, 22.766], [5.664, 3.149, 24.171], [2.162, 1.681, 22.782], [3.986, 5.604, 20.848], [5.659, 6.927, 22.774], [0.113, 8.147, 17.011], [2.157, 9.657, 22.58], [9.162, 4.406, 22.581], [2.162, 3.153, 24.166], [5.662, 1.678, 22.789], [4.024, 6.856, 18.93], [10.41, 2.862, 16.64], [9.16, 1.682, 22.784], [7.411, 0.564, 23.077], [2.079, 3.375, 18.162], [0.556, 8.38, 19.97], [1.944, 1.331, 13.937], [2.158, 8.397, 24.16], [8.775, 8.348, 18.71], [5.707, 4.19, 20.452], [0.408, 5.816, 23.058], [7.414, 4.44, 24.539], [9.153, 9.656, 22.584], [9.225, 4.218, 20.433], [0.247, 6.911, 18.476], [0.41, 7.246, 24.586], [3.868, 7.617, 15.414], [7.444, 8.296, 20.87], [8.047, 8.235, 14.304], [6.032, 0.135, 16.257], [5.79, 8.029, 18.958], [5.785, 4.663, 16.647], [6.522, 1.164, 14.478], [5.718, 3.706, 14.787], [8.309, 3.099, 14.879], [9.423, 4.23, 15.899], [0.697, 5.326, 16.944], [9.926, 5.219, 14.364], [0.33, 0.188, 21.083], [9.379, 9.553, 14.932], [7.719, 1.006, 17.179], [5.722, 0.256, 18.92], [5.83, 2.858, 18.808], [2.324, 9.12, 15.055], [1.986, 0.328, 15.575], [9.527, 7.454, 13.027], [2.392, 3.154, 13.266], [3.914, 1.612, 19.03], [9.162, 5.759, 19.047], [3.538, 5.3, 17.14], [3.591, 8.052, 17.345]]}, "structure_after_r2SCAN": {"cell_angstrom": [10.5, 10.5, 30.0], "elements": "O O Si O Si O O O O O Si Si O O O O O O O Si O O Si O O O O O Si O O O O Si O Si O Si O O Si O O O Si O O O Si O Si Si Si Si Si O O O O O O O O O Si Si Si Si O Si O Si O O O Hf O O O O O O O Hf Hf O O O O O Hf Hf O O O O O O Hf Hf O O Hf O Hf O O Hf Hf O Hf Hf O O Hf O Hf O O Hf O O O O O O Hf O Hf O O Hf O O O Hf O Hf Hf O O Hf Hf O Po O Po Po O Po O O O Ta O O O O O O O O Ta O Po Po O O O", "tags": "1110110010000111110001001100101010111010100110110100000000110000011111112122121211122221112122111121111112211221122212222121222211221112112221121111111111111111111111111", "positions_angstrom": [[0.528, 3.098, 12.174], [10.352, 3.949, 9.615], [2.082, 0.58, 9.622], [2.556, 7.418, 8.865], [10.448, 2.709, 10.708], [2.158, 4.042, 15.218], [2.048, 0.667, 8.038], [3.734, 3.728, 6.104], [7.292, 9.379, 12.663], [0.396, 8.59, 7.82], [4.088, 7.032, 8.514], [5.14, 9.681, 6.985], [4.251, 5.845, 7.427], [1.606, 9.573, 9.984], [4.95, 10.472, 12.027], [6.942, 3.206, 12.589], [0.591, 7.243, 10.3], [0.657, 5.644, 12.203], [7.866, 5.01, 7.715], [4.957, 4.532, 6.788], [5.914, 10.472, 8.187], [8.159, 0.036, 9.54], [1.022, 4.642, 8.678], [4.654, 8.32, 7.724], [6.211, 1.625, 10.485], [6.286, 8.916, 10.299], [7.579, 8.41, 8.016], [7.849, 2.363, 8.454], [1.988, 4.658, 16.725], [9.134, 9.117, 5.943], [9.28, 0.623, 18.72], [1.551, 3.405, 7.766], [7.108, 4.261, 10.101], [1.189, 8.236, 9.168], [5.027, 9.243, 14.726], [9.69, 5.969, 12.843], [5.083, 7.859, 12.276], [7.139, 3.821, 8.534], [3.053, 6.402, 11.755], [9.204, 5.132, 5.572], [1.605, 6.166, 11.014], [6.347, 9.361, 5.91], [3.873, 10.435, 6.312], [2.046, 5.101, 9.847], [5.906, 9.2, 11.854], [7.524, 7.031, 5.829], [5.643, 5.368, 11.977], [0.99, 1.603, 10.178], [2.306, 0.413, 6.454], [3.593, 0.923, 10.057], [7.704, 5.474, 6.166], [7.001, 9.549, 9.01], [0.225, 5.644, 5.96], [2.143, 3.384, 6.224], [7.676, 8.526, 6.39], [5.615, 3.677, 8.005], [6.231, 4.824, 5.76], [2.024, 1.841, 5.721], [4.862, 6.63, 9.852], [8.936, 2.13, 10.858], [0.423, 7.21, 5.504], [0.58, 5.734, 7.553], [1.295, 9.807, 5.788], [1.266, 4.502, 5.395], [0.193, 8.676, 6.228], [4.665, 6.536, 11.449], [7.029, 4.539, 11.686], [7.754, 1.564, 9.898], [8.385, 5.349, 12.091], [6.809, 2.765, 14.146], [4.052, 2.503, 12.063], [4.721, 1.326, 11.165], [8.988, 7.21, 22.576], [0.207, 5.789, 20.794], [7.238, 9.963, 24.349], [5.491, 8.674, 23.97], [5.621, 5.84, 18.668], [1.992, 4.691, 22.386], [0.385, 3.39, 20.029], [3.742, 2.28, 24.408], [3.633, 3.42, 20.263], [0.405, 0.57, 16.661], [3.322, 1.022, 16.429], [8.994, 3.432, 23.974], [0.24, 0.847, 22.875], [5.496, 4.682, 22.389], [0.244, 2.281, 24.403], [3.789, 0.643, 20.682], [1.918, 6.404, 18.959], [7.266, 3.343, 20.525], [8.989, 8.675, 23.968], [9.05, 9.785, 20.282], [3.735, 9.965, 24.344], [7.239, 7.523, 24.396], [5.566, 6.61, 15.484], [7.787, 5.248, 16.589], [3.491, 8.695, 20.004], [1.794, 0.926, 18.928], [7.24, 6.092, 22.87], [7.308, 1.886, 18.961], [7.32, 0.594, 20.613], [8.854, 3.211, 18.584], [5.468, 9.697, 20.242], [7.253, 9.208, 16.252], [1.868, 9.947, 20.312], [3.737, 7.525, 24.396], [3.74, 4.72, 24.341], [1.925, 4.771, 20.234], [0.173, 2.195, 18.304], [0.235, 9.966, 24.34], [3.738, 6.094, 22.87], [9.172, 9.88, 16.901], [7.195, 5.841, 20.748], [7.244, 2.278, 24.41], [3.74, 0.847, 22.882], [0.242, 4.721, 24.337], [7.255, 7.22, 19.242], [5.494, 9.933, 22.391], [1.99, 7.213, 22.572], [5.494, 3.429, 23.976], [1.993, 1.961, 22.587], [3.838, 5.884, 20.645], [5.49, 7.207, 22.579], [-0.079, 8.306, 16.843], [1.987, 9.937, 22.386], [8.992, 4.686, 22.386], [1.993, 3.432, 23.972], [5.493, 1.958, 22.594], [3.866, 7.108, 18.734], [10.367, 2.996, 16.484], [8.99, 1.961, 22.59], [7.241, 0.844, 22.883], [1.989, 3.564, 17.998], [0.4, 8.657, 19.79], [1.897, 1.501, 13.879], [1.989, 8.677, 23.965], [8.62, 8.613, 18.564], [5.538, 4.456, 20.251], [0.239, 6.096, 22.864], [7.244, 4.719, 24.344], [8.984, 9.936, 22.389], [9.05, 4.478, 20.241], [0.078, 7.135, 18.365], [0.24, 7.525, 24.392], [3.747, 7.804, 15.168], [7.274, 8.572, 20.705], [8.066, 8.35, 14.208], [5.908, 0.236, 16.092], [5.624, 8.307, 18.792], [5.649, 4.889, 16.477], [6.513, 1.183, 14.342], [5.588, 3.617, 14.811], [8.206, 3.207, 14.864], [9.294, 4.374, 15.865], [0.532, 5.486, 16.861], [9.798, 5.342, 14.336], [0.163, 0.479, 20.88], [9.276, 9.778, 14.79], [7.558, 1.189, 17.004], [5.539, 0.535, 18.726], [5.665, 3.138, 18.577], [2.174, 9.288, 14.886], [1.879, 0.474, 15.483], [9.52, 7.561, 12.954], [2.354, 3.288, 13.172], [3.73, 1.889, 18.83], [8.966, 6.012, 18.868], [3.38, 5.531, 16.988], [3.527, 8.25, 17.089]]}, "run_times": ["melt and quench of 2 cells with the learned potential PET-MAD, 64 runs (169 atoms): 2,143 to 4,948 s each on 4 vCPUs (AMD EPYC, Intel Xeon).", "r²SCAN relaxation, 128 runs (169 atoms): 543 to 2,041 s each on 16 vCPUs (AMD EPYC, Intel Xeon).", "HSE06 single point, 4 runs (169 atoms): 779 to 1,603 s each on 16 vCPUs (AMD EPYC)."]}